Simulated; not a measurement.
{"formula": "LaTa2Al4", "space_group": "I4/mmm", "property": "relaxed structure and formation energy", "method": {"name": "r²SCAN", "program": "dft", "known_error": "On alloys and other crystals with few anions or none in our tests, it missed measured formation enthalpies by 0.05 eV per atom and volumes by 1.5% on average. Its competing phases and elements may have used any of our builds. Put on one zero, their energies agreed within 0.13 meV per atom in nine of ten, but about one magnetic run in fifty ended in another state."}, "notes": ["A learned potential took the relaxation's first steps, and DFT finished it. No distortion of lower symmetry was looked for, except any that an order of spins or orbitals brings, so the crystal may be unstable against one.", "The values with spin–orbit coupling rest on a further run, with no atom moved. All the others leave it out.", "The hull is built from a list of measured and predicted phases of these elements, in the same method. Most of those were relaxed by a learned potential and then loosely by DFT, which in a few left the potential's cell as it was.", "In our tests the cohesive energies of 22 transition metals missed by 0.4 eV per atom on average, and a compound carries its elements' errors in proportion.", "The states at the Fermi level are averaged over about 0.1 eV.", "The formation energy is relative to double hcp La, bcc Ta and fcc Al.", "Our list of phases has no other structure of this formula, so none was compared."], "values": {"formation_energy_eV_per_atom": -0.345, "energy_above_hull_meV_per_atom": 75, "cohesive_energy_eV_per_atom": 5.23, "band_gap_eV": 0.0, "states_at_fermi_level_per_eV_per_atom": 0.62, "unenhanced_sommerfeld_coefficient_mJ_per_K2_per_mol_of_atoms": 1.46, "density_g_per_cm3": 7.49, "volume_Å3_per_atom": 19.29, "magnetic_order": "none", "formation_energy_with_spin_orbit_eV_per_atom": -0.348, "band_gap_with_spin_orbit_eV": 0.0, "states_at_fermi_level_with_spin_orbit_per_eV_per_atom": 0.64, "dimensions_of_bonding": 3, "is_polar": false, "nearest_neighbours_Å": {"Al–Al": 2.71, "Ta–Ta": 2.75, "La–Al": 3.04}, "neighbours": {"La": "12 Al (4 at 3.04 and 8 at 3.35 Å) and 8 Ta at 3.76 Å", "Ta": "2 Ta at 2.75 Å, 8 Al at 2.89 Å and 4 La at 3.76 Å", "Al": "4 Al (2 at 2.71 and 2 at 2.97 Å), 4 Ta at 2.89 Å and 3 La (1 at 3.04 and 2 at 3.35 Å)"}, "lowest_mixture_of_other_formulas": [{"formula": "LaAl2", "space_group": "Fd-3m", "share_of_atoms": 0.429, "formation_energy_eV_per_atom": -0.541, "structure_is_from": "the Materials Project"}, {"formula": "Ta2Al", "space_group": "P4_2/mnm", "share_of_atoms": 0.343, "formation_energy_eV_per_atom": -0.302, "structure_is_from": "the Materials Project"}, {"formula": "TaAl3", "space_group": "I4/mmm", "share_of_atoms": 0.229, "formation_energy_eV_per_atom": -0.369, "structure_is_from": "the Materials Project"}], "energy_above_that_mixture_meV_per_atom": 75}, "structure": {"cell": {"a": 7.006, "c": 5.502}, "sites": [["La", "2a", 0, 0, 0], ["Ta", "4d", 0, 0.5, 0.25], ["Al", "8h", 0.3067, 0.3067, 0]], "relaxed_in": "r²SCAN", "before_relaxation": {"source": "a calculated one from the Alexandria database", "space_group": "I4/mmm", "cell": {"a": 7.031, "c": 5.501}, "sites": [["La", "2a", 0, 0, 0], ["Ta", "4d", 0, 0.5, 0.25], ["Al", "8h", 0.3063, 0.3063, 0]]}}, "notes_on_the_results": {"notes": ["No lower state came from starting with parallel or opposed spins."]}, "run_times": {"relaxation_and_ground_state": ["The learned potential PET-MAD, first guess at the structure, which DFT may not use (7 atoms): 9 s on 4 vCPUs (AMD EPYC).", "r²SCAN single point, 9 runs: from 7 s (7 atoms, 256 k-points, light settings) to 15 s (14 atoms, 128 k-points, spin-polarised, light settings) on 4 vCPUs (AMD EPYC), summing to 92 s.", "r²SCAN single point, 2 runs (14 atoms, 128 k-points, spin-polarised, light settings): 8 s each on 16 vCPUs (AMD EPYC).", "r²SCAN relaxation (7 atoms, 7×7×7 k-mesh, 6 steps): 13 s on 4 vCPUs (AMD EPYC).", "r²SCAN relaxation (7 atoms, 9×9×9 k-mesh, 4 steps): 7 s on 16 vCPUs (AMD EPYC).", "r²SCAN single point with band energies (7 atoms, 7×7×7 k-mesh, bands at 150 k-points): 9 s on 4 vCPUs (AMD EPYC).", "r²SCAN single point with density of states (7 atoms, 6×6×6 k-mesh, 12×12×12 k-mesh for the density of states): 11 s on 4 vCPUs (AMD EPYC).", "r²SCAN+SOC single point with density of states (7 atoms, 6×6×6 k-mesh, 12×12×12 k-mesh for the density of states): 16 s on 16 vCPUs (AMD EPYC).", "Together these used 19 vCPU-minutes."]}}